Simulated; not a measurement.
{"title": "Next cycle's ligand exchange, on α-cristobalite SiO₂(101) with 4.9 single silanols per nm²: first AlMe₃ monomer binds at O–H and loses Me as CH₄; then H₂O replaces the grafted group's Me with OH, releasing CH₄ (twice); and in this step Sn(NMe₂)₄ binds at the grafted group's O–H and loses NMe₂ as HNMe₂", "sort": "next cycle's ligand exchange", "process": "Steps of this sort occur in a precursor's half-cycle of atomic layer deposition. These molecules and this surface are one of many combinations that were calculated for comparison, and need not be a working process.", "equation": "Al–O–H* + Sn(NMe₂)₄ → Al–O–Sn(NMe₂)₃* + HNMe₂", "notation": "A star marks what is bound to the surface. The atoms before a grafted atom count the surface's hydrogens that its ligands have taken, and it may be bonded to more. Me is methyl and NMe₂ is dimethylamido.", "surface": "α-cristobalite SiO₂(101) with 4.9 single silanols per nm², carrying the product of O–H* + AlMe₃ → O–AlMe₂* + CH₄, and then of O–AlMe₂* + H₂O → O–AlMe(OH)* + CH₄, and then of O–AlMe(OH)* + H₂O → O–Al(OH)₂* + CH₄. Its Al atom is bonded to one O and one OH of the face's own", "molecules": ["AlMe₃, trimethylaluminium (TMA)", "H₂O, water", "Sn(NMe₂)₄, tetrakis(dimethylamido)tin (TDMASn)", "HNMe₂, dimethylamine"], "series": [{"series": "on α-cristobalite SiO₂(101) with 4.9 single silanols per nm²: first AlMe₃ monomer binds at O–H and loses Me as CH₄; then H₂O replaces the grafted group's Me with OH, releasing CH₄ (twice); and in this step M(NMe₂)₄ binds at the grafted group's O–H and loses NMe₂ as HNMe₂", "what_changes": "the central atom M", "here": "Sn"}, {"series": "on α-cristobalite SiO₂(101) with 4.9 single silanols per nm², at a grafted M–OH: Sn(NMe₂)₄ binds at O–H and loses NMe₂ as HNMe₂", "what_changes": "the hydroxide or amide that is grafted beneath", "here": "Al(OH)₂"}], "method": {"slab": "The slab was cut from the bulk crystal, with two sheets of tetrahedra. Its lowest layers are held at the bulk's places, and their cut bonds are capped with H. Its top was annealed with the learned potential PET-MAD-S 1.6, and r²SCAN+rVV10 then chose among several forms. The cell has r²SCAN+rVV10's own lattice constants. For this record DFT relaxed all but the 40 held atoms of the slab's 116 (AlSi₃₂H₁₇O₆₆), in a periodic cell of 12.86 by 12.86 Å at 99° (1.63 nm²) that is 27.5 Å high. Any DFT that went into making the slab beforehand, as for its lattice constants, was done in our DFT code, another plane-wave PAW code.", "dft": "Plane-wave PAW DFT in VASP 6.6.1, with a cutoff of 500 eV, the Γ point alone, Gaussian smearing of 0.01 eV and a dipole correction. Each gas is one molecule in a box, at the same cutoff. The PAW datasets are VASP's Al, C_GW_new, H_GW, N_GW_new, O_GW_new, Si and Sn_d, whose projectors are applied in real space on slabs. Structures were converged on r²SCAN+rVV10's own forces, to 0.03 eV/Å unless a doubt says otherwise, by our optimiser, in which a learned potential only chooses the next point, or for some of this step's minima by a preconditioned L-BFGS on DFT's forces alone. Each energy is then a single point from a fresh start, with its total moment held at a whole number. Where a closed shell on a slab had orbitals that polarise easily, or a narrow gap, a start with opposed moments was tried too, and a triplet if that won, if the gap was narrow or, in r²SCAN+rVV10, if one atom had filled and empty levels close together. A molecule with a small gap was tried at other total moments. Other methods began from r²SCAN+rVV10's moments, and on a slab kept an open shell's total. The lowest state is given, and that search can miss a lower one. The values in HSE06-D3(BJ), rev-vdW-DF2 and RPBE are such single points on r²SCAN+rVV10's structures, and not those methods' own minima or saddles. RPBE has no dispersion term, so can put a state that dispersion binds, as it does a large adsorbed molecule, far too high. Short launches in RPBE start each run, seed its spins, and print the charges of r²SCAN+rVV10's orbitals, which they then hold still. Their energies and forces, of which VASP can warn, aren't used.", "search": "Paths were searched with the potential PET-MAD (PET-MAD-S 1.6, learned from r²SCAN without spin), with D3(BJ) added. From 6 choices of reacting atoms it relaxed 224 poses with the bonds half made, tried to climb from 32 of them to saddles, and drove the bonds from 20 other starts, and found 38 paths, repeats included. The choices were of these sorts: at an OH bonded to one Al, with that group's own hydrogen; at an OH bonded to one Al, with the proton of a neighbour, an OH bonded to one Al. A second learned potential made 192 further searches for saddles and relaxed 200 poses of the adsorbed gas. The path that is given began as the second potential's proposal. 8 of the lowest paths were then tried in DFT. The record gives one that runs downhill from the gas if there is one, and otherwise the lowest, preferring those without side reactions. Each saddle has a negative curvature in DFT, and was followed down on both sides. A lower path, or another reaction altogether, may exist. Any barrier between the gas and the path's start wasn't searched for in DFT. For the adsorbed gas, DFT also began from a like step's form, with this step's elements put in and relaxed on a learned potential.", "clusters": "A value “on a cluster” is the slab's in HSE06-D3(BJ), plus the named method's less HSE06-D3(BJ)'s on C8H31AlN4O4SiSn, which is cut from each structure around the reacting atoms, with H on its 4 cut bonds. A gas is its own cluster. Those runs are PySCF's, all-electron and scalar-relativistic (X2C), with density fitting and no counterpoise correction. The functionals are in x2c-TZVPPall with added diffuse functions, and the VV10 and rVV10 terms are evaluated on densities that were converged without them. Whatever the cluster leaves out, such as most of a molecule's binding by dispersion, stays the hybrid's. As a test of the cut, the change from r²SCAN+rVV10 to HSE06-D3(BJ) in the reaction energy differs by 0.12 eV between cluster and slab, or 9% of that value. In six other cases, ωB97M-V's values on a cluster lay a mean 0.07 eV (6%) from its values on the whole slab in our DFT code, mostly binding more, and 0.19 eV (25%) for one adsorption.", "zero_point_terms": "They are harmonic, from the vibrations of 16 atoms at and around the reacting bonds, with all the others held. Each is for r²SCAN+rVV10's own states, and needn't suit a method whose value is between others. None is given for a value whose free molecule isn't wholly among those atoms. DFT's are from central differences of 0.03 Å, which soften the turning of an X–H, so that a free H₂'s or HF's reads up to about 200i cm⁻¹. "}, "known_errors": ["This sort of step missed our check against measurements. Against 4 measured apparent activation energies, of silanes with silica's OH and of water with Al–CH₃, with zero-point terms added, r²SCAN+rVV10 was off by 0.27 eV on average (31% of their mean size), and too low in 2. On the same structures the error was 0.26 eV (30%) in HSE06-D3(BJ), 0.28 eV (33%) in rev-vdW-DF2, 0.48 eV (56%) in RPBE. Of 5 differences over 0.3 eV between those cases, r²SCAN+rVV10 had the right sign in 3, and was off by 0.45 eV (55%) on average. One reference was measured in supercritical CO₂, and one is our slope through two measured rates. No barrier of a metal precursor, or on a nitride, was checked. As a rough test of energies, one molecule's ligand exchanges in r²SCAN+rVV10 released this share of a whole cycle's measured heat, which includes the film's condensation: 72% for Al₂O₃. These checks, and any counts of repeated searches, are from calculations in our DFT code, another code. On our DFT code's structures for 81 cases, VASP's barriers and energies differed from that code's by a mean 0.016 eV in r²SCAN+rVV10 (1.4% of their mean size), by 0.009 eV or less in HSE06-D3(BJ) and RPBE (under 1%), and by 0.031 eV in rev-vdW-DF2 (3%). In the 38 quickest of 64 cases that were repeated whole, r²SCAN+rVV10's values differed by a median 0.013 eV (1%). But three of those searches ended with another path or site, and had values up to fourfold, or 1.5 eV, apart.", "In 97 random steps of this kind, searched with one potential, a second search with twice the tries found a path more than 0.1 eV lower, or one with no barrier, in 16, where barriers averaged 0.9 eV. Three slower ones hadn't ended, and neither search can find a mechanism that wasn't among its routes.", "In our DFT code, a finer k-mesh moved barriers and reaction energies by under 0.01 eV on average (under 1%), and by 0.17 eV at most.", "Energies are electronic ones, extrapolated to no smearing, with no zero-point, thermal or entropy terms and no spin–orbit coupling. They hold for this slab and coverage, and the slab's size wasn't varied for this case."], "doubts": ["Some of these results are doubtful; see the notes after them."], "reacting_bonds": {"site_and_mechanism": "at an OH bonded to one Al, with that group's own hydrogen", "bonds_to_form": ["H116–N119", "Sn117–O114"], "bonds_to_break": ["O114–H116"], "bonds_free_to_break_or_stay": ["Sn117–N119"]}, "outcome": "One saddle was found on the path. The path's largest rise is from the path's end to the products apart.", "values": [{"quantity": "barrier", "definition": "The energy of the saddle less that of the adsorbed complex. The path itself starts 0.35 eV above the latter, and no barrier between those two was calculated.", "eV": null}, {"quantity": "saddle's energy from the gas", "definition": "The energy of the saddle less that of the reactants apart. It's negative where the saddle lies below the gas's level.", "eV": {"r²SCAN+rVV10": -1.45, "HSE06-D3(BJ)": -1.36, "rev-vdW-DF2": -1.33, "RPBE": 0.25, "ωB97M-V on a cluster": -1.29}, "agreement": "The slab's 3 methods with dispersion agree on the sign, and span 0.12 eV, or 8% of r²SCAN+rVV10's value. RPBE, without dispersion, has the opposite sign to r²SCAN+rVV10."}, {"quantity": "reverse barrier", "definition": "The energy of the saddle less that of the path's end.", "eV": {"r²SCAN+rVV10": 0.67, "HSE06-D3(BJ)": 0.61, "rev-vdW-DF2": 0.59, "RPBE": 0.47, "ωB97M-V on a cluster": 0.7}, "agreement": "The slab's 3 methods with dispersion span 0.08 eV, or 12% of r²SCAN+rVV10's value.", "zero_point_term_to_add_eV": {"r²SCAN+rVV10": -0.18}}, {"quantity": "largest rise", "definition": "Each method's own largest rise from one state to a later one, between the reactants and the products, among the states that it calculated. In r²SCAN+rVV10 it's from the path's end to the products apart.", "eV": {"r²SCAN+rVV10": 0.87, "HSE06-D3(BJ)": 0.69, "rev-vdW-DF2": 0.76, "RPBE": 0.59, "ωB97M-V on a cluster": 0.73}, "agreement": "The slab's 3 methods with dispersion span 0.18 eV, or 21% of r²SCAN+rVV10's value.", "zero_point_term_to_add_eV": {"r²SCAN+rVV10": -0.1}}, {"quantity": "adsorption energy", "definition": "The energy of the adsorbed complex less that of the reactants apart. It's negative where the gas binds. The value includes a change of the surface's own, in which O103–Al110 parted. Only places near the reacting sites were searched.", "eV": {"r²SCAN+rVV10": -1.99, "HSE06-D3(BJ)": -1.9, "rev-vdW-DF2": -1.81, "RPBE": -0.34, "ωB97M-V on a cluster": null}, "agreement": "The slab's 3 methods with dispersion agree on the sign, and span 0.18 eV, or 9% of r²SCAN+rVV10's value. RPBE, without dispersion, has the same sign as r²SCAN+rVV10."}, {"quantity": "reaction energy", "definition": "The energy of the products apart less that of the reactants apart. It's negative where the step releases energy. The surface after was relaxed from this path's end, and may not be in its lowest form.", "eV": {"r²SCAN+rVV10": -1.25, "HSE06-D3(BJ)": -1.29, "rev-vdW-DF2": -1.17, "RPBE": -0.45, "ωB97M-V on a cluster": -1.26}, "agreement": "The slab's 3 methods with dispersion agree on the sign, and span 0.12 eV, or 10% of r²SCAN+rVV10's value. RPBE, without dispersion, has the same sign as r²SCAN+rVV10."}, {"quantity": "reaction energy to the lowest product found", "definition": "The same equation's energy, to the lowest product of a separate search over sites and conformers, which a learned potential proposed and DFT relaxed. No path to that product was calculated. This case's series take this value. Its route or site, before it relaxed: at an OH on Al, with the proton of a neighbour, an OH bonded to one Al and one Si, with the protons on and beside the graft free to move. In it O97 is bonded to H115 and Si73; O103 is bonded to Si81 and Al110; O104 is bonded to H107 and Si82; H107 is bonded to O104; O111 is bonded to H113, Al110 and Sn117; H113 is bonded to O111; O114 is bonded to H116, Al110 and Sn117; H115 is bonded to O97; H116 is bonded to O114; Sn117 is bonded to N128, N137, N146, O111 and O114.", "eV": {"r²SCAN+rVV10": -1.47, "HSE06-D3(BJ)": -1.4, "rev-vdW-DF2": -1.3, "RPBE": -0.75}, "agreement": "The slab's 3 methods with dispersion agree on the sign, and span 0.17 eV, or 12% of r²SCAN+rVV10's value. RPBE, without dispersion, has the same sign as r²SCAN+rVV10."}, {"quantity": "reaction energy before anything leaves", "definition": "The energy of the path's end less that of the reactants apart.", "eV": {"r²SCAN+rVV10": -2.12, "HSE06-D3(BJ)": -1.98, "rev-vdW-DF2": -1.93, "RPBE": -0.22, "ωB97M-V on a cluster": -1.99}, "agreement": "The slab's 3 methods with dispersion agree on the sign, and span 0.19 eV, or 9% of r²SCAN+rVV10's value. RPBE, without dispersion, has the same sign as r²SCAN+rVV10."}, {"quantity": "desorption energy of what leaves", "definition": "The energy of the products apart less that of the path's end. It includes the surface's relaxation afterwards, and no barrier to it was searched for.", "eV": {"r²SCAN+rVV10": 0.87, "HSE06-D3(BJ)": 0.69, "rev-vdW-DF2": 0.76, "RPBE": -0.23, "ωB97M-V on a cluster": 0.73}, "agreement": "The slab's 3 methods with dispersion agree on the sign, and span 0.18 eV, or 21% of r²SCAN+rVV10's value. RPBE, without dispersion, has the opposite sign to r²SCAN+rVV10.", "zero_point_term_to_add_eV": {"r²SCAN+rVV10": -0.1}}], "rate_constants": {"about": "log₁₀ of rates in s⁻¹ over one saddle at one site, by harmonic transition-state theory. Each takes its method's energies, and r²SCAN+rVV10's quantum vibrations of the atoms that the zero-point terms cover, with those under 50 cm⁻¹ raised to that. The spread is that of the methods with dispersion. It isn't the whole error, since tunnelling, other paths, anharmonic motion and the other atoms' entropy are left out. None is given where a barrier is too low for the theory, or from a molecule that the method binds by under 3kT. They haven't been checked against measurements, and aren't rates of growth or etching.", "tables": [{"of": "Backwards from the path's end over the saddle. The molecule can desorb instead, so this doesn't rank gases by how readily they react.", "rates": [{"celsius": 100, "log10_per_second": {"r²SCAN+rVV10": 6.4, "HSE06-D3(BJ)": 7.2, "rev-vdW-DF2": 7.4, "RPBE": null, "ωB97M-V on a cluster": 6.0}, "spread_in_decades": 1.4}, {"celsius": 200, "log10_per_second": {"r²SCAN+rVV10": 7.9, "HSE06-D3(BJ)": 8.5, "rev-vdW-DF2": 8.7, "RPBE": null, "ωB97M-V on a cluster": 7.6}, "spread_in_decades": 1.1}, {"celsius": 300, "log10_per_second": {"r²SCAN+rVV10": 8.9, "HSE06-D3(BJ)": 9.4, "rev-vdW-DF2": 9.6, "RPBE": null, "ωB97M-V on a cluster": 8.6}, "spread_in_decades": 1.0}, {"celsius": 400, "log10_per_second": {"r²SCAN+rVV10": 9.6, "HSE06-D3(BJ)": 10.0, "rev-vdW-DF2": 10.2, "RPBE": null, "ωB97M-V on a cluster": 9.4}, "spread_in_decades": 0.8}]}]}, "notes": ["In the search for the lowest product the protons around the graft could move. So its bridging O usually keeps an H, with a neighbouring group having lost one instead, and the graft can gain a further bond to the surface. The equation shows neither.", "ωB97M-V on a cluster gave no energy for the adsorbed complex. That calculation wasn't run.", "HSE06-D3(BJ)'s exact exchange is on VASP's coarser grid (PRECFOCK = Fast). "], "states": {"about": "All of these are r²SCAN+rVV10's, unless a key names another method. An atom's number is its place in the cell, and a bonded neighbour is any atom within about 1.3 times the sum of the covalent radii, which at a saddle can be a mere contact. Energies count from the surface before the step, with any arriving gas far away. An imaginary wavenumber is from DFT's curvature along a direction that the optimiser's model gave, so its size is roughly a lower limit. Stiff vibrations are the harmonic ones above 1300 cm⁻¹, of the atoms around the reacting bonds alone. A slab's gap and edges are those of the whole thin slab at its k-points, surface states and underside included, so they aren't the material's own. Where a molecule has no bound empty level, its LUMO is a state of its box. The dipole is the whole cell's, and is positive where its positive end is on top. Bader's charges are from VASP's smooth valence density, in basins that critic2 found, and in tests lay up to 0.23 e from those of our DFT code (about 6% of Si's, and 10% of H's). ", "in_order": [{"state": "the surface before the step", "is": "a minimum", "lengths_Å": {"O114–H116": 0.96}, "stiff_vibrations_per_cm": [3888], "bonded_neighbours_Å": {"O114": "H116 0.96, Al110 1.72", "H116": "O114 0.96"}, "bader_charges_e": {"O114": -1.45, "H116": 0.63}, "gap_eV": {"r²SCAN+rVV10": 6.17, "HSE06-D3(BJ)": 7.22}, "band_edges_from_the_vacuum_eV": {"r²SCAN+rVV10": {"highest_filled": -7.56, "lowest_empty": -1.39}, "HSE06-D3(BJ)": {"highest_filled": -8.48, "lowest_empty": -1.26}}, "dipole_e_Å": 0.16}, {"state": "the arriving gas", "is": "a molecule of SnC₈H₂₄N₄", "lengths_Å": {"Sn117–N119": 2.04}, "bonded_neighbours_Å": {"Sn117": "N119 2.04, N146 2.04, N128 2.04, N137 2.04", "N119": "C120 1.45, C118 1.45, Sn117 2.04"}, "bader_charges_e": {"Sn117": 2.08, "N119": -1.27}, "homo_lumo_gap_eV": {"r²SCAN+rVV10": 3.87, "HSE06-D3(BJ)": 4.81}}, {"state": "the adsorbed complex", "is": "a minimum off the path, the lowest that was found with the gas whole, which may lie at another site", "energy_eV": -1.99, "lengths_Å": {"Sn117–N119": 2.03, "N146–Al110": 1.91, "Sn117–O111": 2.25}, "bonded_neighbours_Å": {"Al110": "O98 1.72, O114 1.74, O111 1.77, N146 1.91", "O111": "H113 0.97, Al110 1.77, Sn117 2.25", "Sn117": "N119 2.03, N128 2.05, N137 2.12, N146 2.25, O111 2.25", "N119": "C120 1.45, C118 1.45, Sn117 2.03", "N146": "C145 1.48, C147 1.48, Al110 1.91, Sn117 2.25"}, "bader_charges_e": {"Al110": 2.46, "O111": -1.45, "Sn117": 2.15, "N119": -1.29, "N146": -1.4, "sum over the atoms from the gas": 0.1}, "gap_eV": {"r²SCAN+rVV10": 3.21, "HSE06-D3(BJ)": 4.25}, "dipole_e_Å": 0.66, "other_bonds_since_the_reactants": "Al110–N146 and O111–Sn117 formed, and O103–Al110 parted"}, {"state": "the path's start", "is": "a minimum", "energy_eV": -1.63, "lengths_Å": {"H116–N119": 1.99, "Sn117–O114": 2.84, "O114–H116": 0.98, "Sn117–N119": 2.06}, "bonded_neighbours_Å": {"O114": "H116 0.98, Al110 1.77", "H116": "O114 0.98", "Sn117": "N128 2.04, N119 2.06, N137 2.07, N146 2.14", "N119": "C118 1.46, C120 1.46, Sn117 2.06"}, "bader_charges_e": {"O114": -1.45, "H116": 0.64, "Sn117": 2.07, "N119": -1.27, "sum over the atoms from the gas": 0.13}, "gap_eV": {"r²SCAN+rVV10": 3.5, "HSE06-D3(BJ)": 4.58}, "dipole_e_Å": 1.03, "other_bonds_since_the_reactants": "Al110–N146 formed, and O103–Al110 parted"}, {"state": "the saddle", "is": "a saddle", "energy_eV": -1.45, "lengths_Å": {"H116–N119": 1.34, "Sn117–O114": 2.3, "O114–H116": 1.19, "Sn117–N119": 2.15}, "angles_deg": {"O114–H116–N119": 147, "Sn117–N119–H116": 76, "H116–O114–Sn117": 72, "N119–Sn117–O114": 66}, "imaginary_wavenumber_per_cm": 914, "bonded_neighbours_Å": {"O114": "H116 1.19, Al110 1.78, Sn117 2.30", "H116": "O114 1.19, N119 1.34", "Sn117": "N128 2.05, N137 2.07, N119 2.15, N146 2.17, O114 2.30", "N119": "H116 1.34, C118 1.46, C120 1.46, Sn117 2.15"}, "bader_charges_e": {"O114": -1.43, "H116": 0.56, "Sn117": 2.12, "N119": -1.26}, "gap_eV": {"r²SCAN+rVV10": 3.39, "HSE06-D3(BJ)": 4.44}, "dipole_e_Å": 0.98, "other_bonds_since_the_reactants": "Al110–N146 formed, and O103–Al110 parted"}, {"state": "the path's end", "is": "a minimum", "energy_eV": -2.12, "lengths_Å": {"H116–N119": 1.04, "Sn117–O114": 2.05, "O114–H116": 2.52, "Sn117–N119": 2.29}, "bonded_neighbours_Å": {"O114": "Al110 1.76, Sn117 2.05", "H116": "N119 1.04", "Sn117": "O114 2.05, N128 2.07, N137 2.07, N146 2.21, N119 2.29", "N119": "H116 1.04, C120 1.47, C118 1.48, Sn117 2.29"}, "bader_charges_e": {"O114": -1.42, "H116": 0.53, "Sn117": 2.16, "N119": -1.25}, "gap_eV": {"r²SCAN+rVV10": 3.41, "HSE06-D3(BJ)": 4.43}, "dipole_e_Å": 1.16, "other_bonds_since_the_reactants": "Al110–N146 formed, and O103–Al110 parted"}, {"state": "the surface after the step", "is": "a minimum", "lengths_Å": {"Sn117–O114": 1.98}, "bonded_neighbours_Å": {"O114": "Al110 1.78, Sn117 1.98", "Sn117": "O114 1.98, N128 2.01, N137 2.05, N146 2.14"}, "bader_charges_e": {"O114": -1.39, "Sn117": 2.1}, "gap_eV": {"r²SCAN+rVV10": 3.4, "HSE06-D3(BJ)": 4.47}, "band_edges_from_the_vacuum_eV": {"r²SCAN+rVV10": {"highest_filled": -5.47, "lowest_empty": -2.06}, "HSE06-D3(BJ)": {"highest_filled": -6.14, "lowest_empty": -1.68}}, "dipole_e_Å": 0.97, "other_bonds_since_the_reactants": "Al110–N146 formed, and O103–Al110 parted"}, {"state": "the leaving gas", "is": "a molecule of C₂H₇N", "lengths_Å": {"H116–N119": 1.01}, "bonded_neighbours_Å": {"H116": "N119 1.01", "N119": "H116 1.01, C120 1.45, C118 1.45"}, "bader_charges_e": {"H116": 0.39, "N119": -1.14}, "homo_lumo_gap_eV": {"r²SCAN+rVV10": 5.13, "HSE06-D3(BJ)": 5.61}}]}, "structures": {"about": "Positions in Å of the reacting groups and the atoms that hold them, with the vacuum along +z. The slab is periodic in its plane, so two bonded atoms may be printed a cell apart. The minima and saddles are r²SCAN+rVV10's.", "the path's start": "Al110 1.98 10.47 15.35; O114 3.05 9.06 15.30; H116 3.49 8.95 16.17; Sn117 1.32 7.85 17.20; C118 3.96 7.28 18.47; N119 3.12 8.39 18.04; C120 3.09 9.47 19.03; H121 3.65 6.82 19.42; H122 4.99 7.65 18.62; H123 4.00 6.51 17.70; H124 2.55 10.33 18.63; H125 4.11 9.80 19.23; H126 2.64 9.17 19.99; C127 0.45 6.96 19.93; N128 -0.02 7.58 18.71; C129 -1.41 7.25 18.44; H130 1.50 7.20 20.11; H131 0.35 5.86 19.92; H132 -0.13 7.33 20.79; H133 -2.06 7.67 19.23; H134 -1.75 7.67 17.49; H135 -1.60 6.16 18.41; C136 1.12 4.93 16.98; N137 1.40 6.09 16.12; C138 2.58 5.82 15.28; H139 1.97 4.67 17.64; H140 0.24 5.10 17.59; H141 0.93 4.06 16.34; H142 3.44 5.48 15.86; H143 2.86 6.71 14.72; H144 2.33 5.03 14.56; C145 -0.46 9.01 15.12; N146 0.45 9.53 16.18; C147 -0.33 10.41 17.09; H148 0.11 8.43 14.39; H149 -0.93 9.85 14.60; H150 -1.26 8.39 15.52; H151 0.31 10.79 17.89; H152 -1.19 9.88 17.52; H153 -0.70 11.26 16.51", "the saddle": "Al110 2.04 10.50 15.28; O114 2.98 9.00 15.34; H116 3.63 8.94 16.34; Sn117 1.71 7.97 16.97; C118 4.66 7.44 17.81; N119 3.69 8.52 17.62; C120 3.81 9.57 18.63; H121 4.51 6.90 18.75; H122 5.67 7.85 17.81; H123 4.59 6.73 16.98; H124 3.16 10.40 18.38; H125 4.84 9.94 18.65; H126 3.56 9.20 19.64; C127 1.43 7.12 19.87; N128 0.75 7.76 18.77; C129 -0.68 7.53 18.82; H130 2.51 7.26 19.80; H131 1.23 6.04 19.93; H132 1.11 7.56 20.83; H133 -1.13 8.07 19.67; H134 -1.18 7.88 17.91; H135 -0.94 6.46 18.94; C136 1.26 5.03 16.98; N137 1.56 6.12 16.04; C138 2.65 5.72 15.14; H139 2.13 4.74 17.59; H140 0.44 5.32 17.65; H141 0.94 4.15 16.41; H142 3.51 5.30 15.69; H143 2.98 6.56 14.54; H144 2.29 4.94 14.47; C145 -0.49 9.15 15.27; N146 0.54 9.64 16.23; C147 -0.09 10.51 17.24; H148 -0.03 8.55 14.49; H149 -0.98 10.01 14.80; H150 -1.26 8.55 15.77; H151 0.65 10.85 17.96; H152 -0.90 10.00 17.77; H153 -0.51 11.39 16.74", "the path's end": "Al110 1.99 10.27 15.20; O114 2.63 8.63 15.11; H116 3.51 9.68 17.22; Sn117 1.71 7.87 16.77; C118 4.79 8.09 17.42; N119 3.55 8.80 17.77; C120 3.52 9.20 19.19; H121 4.84 7.13 17.95; H122 5.67 8.69 17.70; H123 4.82 7.91 16.34; H124 2.54 9.60 19.44; H125 4.29 9.95 19.37; H126 3.72 8.33 19.83; C127 1.46 6.76 19.61; N128 0.82 7.61 18.62; C129 -0.62 7.56 18.75; H130 2.51 6.58 19.36; H131 0.98 5.78 19.70; H132 1.44 7.23 20.61; H133 -0.95 8.04 19.68; H134 -1.11 8.07 17.92; H135 -1.01 6.52 18.77; C136 1.22 4.87 16.97; N137 1.61 5.93 16.04; C138 2.70 5.48 15.17; H139 2.04 4.53 17.61; H140 0.39 5.19 17.60; H141 0.88 4.00 16.39; H142 3.58 5.14 15.74; H143 2.99 6.28 14.49; H144 2.35 4.64 14.57; C145 -0.66 9.29 15.37; N146 0.48 9.64 16.26; C147 0.03 10.56 17.32; H148 -0.31 8.64 14.56; H149 -1.08 10.19 14.93; H150 -1.46 8.77 15.91; H151 0.87 10.82 17.96; H152 -0.77 10.13 17.92; H153 -0.35 11.48 16.86"}, "notes_on_the_results": {"doubts": ["Another proposed path, which might be lower, came to nothing in DFT. It reacted in another way first.", "One of the potential's lowest adsorbed complexes reacted as DFT relaxed it, by this step or another, so there may be a way with no barrier, or a deeper well before the saddle.", "The prepared hydroxide is metastable. "]}, "run_times": ["search for the lowest product with the learned potential PET-MAD and D3(BJ), 4 runs (121 to 153 atoms): 518 to 918 s each on 16 vCPUs (AMD EPYC).", "first guesses at the step's saddles with the learned potential PET-MAD and D3(BJ), 4 runs (121 to 153 atoms): 434 to 860 s each on 16 vCPUs (AMD EPYC).", "relaxations with a learned potential, and not DFT, 5 runs (116 to 153 atoms): 41 to 61 s each on one shared H100.", "checks of the proposed structures with the learned potential PET-MAD and D3(BJ), 5 runs (121 to 153 atoms): 47 to 315 s each on 8 vCPUs (AMD EPYC, Intel Xeon).", "search for the step's paths with the learned potential PET-MAD and D3(BJ) (153 atoms): 7,069 s on 16 vCPUs (AMD EPYC).", "searches for saddles and their ends with a learned potential, and not DFT, 3 runs (153 atoms): 51 to 145 s each on one shared H100.", "relaxations with the learned potential PET-MAD and D3(BJ), 2 runs (143 atoms): 67 to 414 s each on 16 vCPUs (AMD EPYC, Intel Xeon).", "single points of a molecule or a capped cluster in HSE06-D3(BJ), ωB97M-V, r²SCAN+rVV10, in a triple-zeta basis, in PySCF, 2 runs (10 to 13 atoms): 36 to 55 s each on 8 vCPUs (AMD EPYC).", "single points of a molecule or a capped cluster in HSE06-D3(BJ), ωB97M-V, r²SCAN+rVV10, in a triple-zeta basis, in PySCF, 2 runs (37 to 40 atoms): 465 to 568 s each on 16 vCPUs (AMD EPYC, Intel Xeon).", "single points of a molecule or a capped cluster in HSE06-D3(BJ), ωB97M-V, r²SCAN+rVV10, in a triple-zeta basis, in PySCF, 3 runs (50 atoms): 509 to 659 s each on 32 vCPUs (AMD EPYC, Intel Xeon)."]}